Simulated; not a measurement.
{"material": "amorphous Mg₀.₈Ta₀.₂O₁.₃ on GaN", "family": "amorphous insulators on GaN and silicon carbide", "design": {"channel": "GaN", "host": "Mg", "guest": "Ta", "share": 0.2, "nitrogen": 0}, "what": "one cell of amorphous Mg₀.₈Ta₀.₂O₁.₃", "formula": "Mg40Ta10O65", "method": "Quenched from the melt with the learned potential PET-MAD, which also gave the vibrations, and relaxed with its cell in r²SCAN (our DFT code). The gap with vibrations is from one snapshot, so its difference from the gap at rest is noisy. A gap is at Γ. It passes over one filled level for every 20 anions, and up to as many empty ones that are spread over fewer than ten atoms. The optical permittivity is from r²SCAN in VASP.", "check_against_measurements": {"summary": "Barriers for holes were compared with 18 photoemission values from three groups, mostly of simple oxides on GaN. A change of insulator within one group's values was 0.63 eV off, against 1.03 eV for predicting no change, but among the metal oxides alone it was hardly better than predicting no change. Barriers for electrons failed the same check (1.6 eV off, no better than no change), and oxynitrides, the interface's own dipole and the other properties are unchecked.", "properties": {"barrier for holes": {"bar": "missed, with an error in a change of 0.63 eV, where 0.5 was allowed and predicting no change gives 1.03", "least_change_taken_as_resolved": "0.65 eV"}}, "failed": {"barrier for electrons": "an error in a change of 1.63 eV, against a bar of 0.50 and 1.60 for predicting no change"}}, "known_limit": "Against 12 measured cases on GaN and SiC, ten of this method's conduction edges were within about 0.8 eV, as often high as low. MgO's was about 3 eV too low, and that of an oxide of Al and Ti 1.5 eV too high. So a change in the barrier for electrons between insulators was no better than predicting none.", "caveats": ["By our own rule, a cell is partly crystallised if its cations' strongest Bragg peak is over half a perfect crystal's. Glassy ones have 0.15 to 0.4 of it, and some lie between.", "The hybrid's gaps of these glasses can miss those of real films by about 2 eV either way. Silica's is 9.9 eV against a measured 8.9 (Afanas'ev and Stesmans, 2000), and MgO's barriers on GaN are 2.3 eV for holes and 0.1 for electrons, against a measured 1.2 and 2.8 (Supardan and colleagues, 2019)."], "quench_ps": 13.8, "partly_crystallised": false, "density_g_cm3": 4.523, "optical_permittivity_zz": 3.16, "gap_ev": {"r2scan": 4.032, "hse06": 5.042, "dielectric_dependent_pbe0": 6.408, "dielectric_dependent_pbe0_with_vibrations": 6.109}, "cations": {"Mg": {"anions_around": 4.7, "median_bond_angstrom": 2.032}, "Ta": {"anions_around": 5.3, "median_bond_angstrom": 1.943}}, "largest_force_left_ev_angstrom": 0.037, "structure_from_learned_potential": {"lattice_angstrom": [[11.193, 0.0, 0.0], [0.0, 11.193, 0.0], [0.0, 0.0, 11.193]], "sites_fractional": [["Mg", 0.8637, 0.2407, 0.2735], ["Mg", 0.5026, 0.8884, 0.0887], ["Mg", 0.0473, 0.9937, 0.163], ["Mg", 0.803, 0.3318, 0.5784], ["Mg", 0.2211, 0.8382, 0.9854], ["O", 0.1318, 0.7111, 0.3675], ["O", 0.6406, 0.9931, 0.111], ["O", 0.7062, 0.9892, 0.6863], ["Mg", 0.1626, 0.9916, 0.4285], ["Ta", 0.2554, 0.7439, 0.234], ["O", 0.8298, 0.1239, 0.5432], ["O", 0.0046, 0.1572, 0.3962], ["Mg", 0.9371, 0.4649, 0.3019], ["O", 0.4548, 0.1218, 0.6876], ["O", 0.8316, 0.8348, 0.1841], ["O", 0.1834, 0.3882, 0.7641], ["O", 0.6276, 0.5969, 0.4551], ["O", 0.5973, 0.6176, 0.8106], ["O", 0.7838, 0.8805, 0.4234], ["Mg", 0.9471, 0.7732, 0.9069], ["O", 0.8165, 0.9019, 0.908], ["Mg", 0.6137, 0.1498, 0.1699], ["Mg", 0.1124, 0.9639, 0.7586], ["Mg", 0.2904, 0.1271, 0.6082], ["Ta", 0.8737, 0.0274, 0.4096], ["Ta", 0.8097, 0.0332, 0.8044], ["Mg", 0.129, 0.2436, 0.2943], ["O", 0.3872, 0.6351, 0.295], ["O", 0.7386, 0.4792, 0.6592], ["Mg", 0.0382, 0.5982, 0.0778], ["O", 0.2571, 0.1109, 0.8275], ["Mg", 0.091, 0.3316, 0.0539], ["Mg", 0.403, 0.99, 0.8162], ["O", 0.0863, 0.4558, 0.3982], ["O", 0.1775, 0.1138, 0.1666], ["O", 0.3141, 0.0954, 0.4344], ["O", 0.8096, 0.3741, 0.3935], ["Mg", 0.4146, 0.7403, 0.7746], ["O", 0.2552, 0.271, 0.0056], ["Mg", 0.4821, 0.5016, 0.8804], ["O", 0.6712, 0.4194, 0.9415], ["Mg", 0.9757, 0.773, 0.2734], ["O", 0.5181, 0.8623, 0.2779], ["Mg", 0.9202, 0.6795, 0.6704], ["Mg", 0.4364, 0.6368, 0.4618], ["O", 0.9619, 0.0702, 0.7576], ["O", 0.1153, 0.9833, 0.9721], ["O", 0.7351, 0.7274, 0.6392], ["O", 0.3707, 0.9937, 0.0096], ["Mg", 0.2976, 0.2805, 0.83], ["Mg", 0.6887, 0.9064, 0.2634], ["O", 0.7606, 0.0903, 0.3077], ["O", 0.9609, 0.3197, 0.6651], ["O", 0.924, 0.6116, 0.2083], ["O", 0.659, 0.2528, 0.6921], ["O", 0.012, 0.8074, 0.7485], ["Mg", 0.7654, 0.5358, 0.8522], ["Ta", 0.2377, 0.0936, 0.0061], ["O", 0.4852, 0.4752, 0.6237], ["O", 0.0991, 0.4769, 0.9673], ["O", 0.9287, 0.5411, 0.7868], ["O", 0.9757, 0.2914, 0.9214], ["O", 0.5311, 0.8651, 0.8159], ["O", 0.1107, 0.7072, 0.9535], ["O", 0.122, 0.5981, 0.6537], ["Ta", 0.4921, 0.2926, 0.6436], ["Ta", 0.4386, 0.978, 0.3745], ["O", 0.7482, 0.1499, 0.9067], ["Mg", 0.8029, 0.9659, 0.0721], ["Mg", 0.4971, 0.6381, 0.1519], ["Mg", 0.6132, 0.2606, 0.8748], ["O", 0.2795, 0.5549, 0.4891], ["O", 0.3234, 0.3006, 0.6074], ["O", 0.8138, 0.6694, 0.9532], ["Ta", 0.6182, 0.3976, 0.1053], ["O", 0.4492, 0.4886, 0.0561], ["O", 0.5509, 0.2571, 0.4867], ["Mg", 0.6523, 0.4452, 0.36], ["Mg", 0.7687, 0.6768, 0.1232], ["Mg", 0.596, 0.8609, 0.6443], ["Mg", 0.6424, 0.1085, 0.5724], ["O", 0.1381, 0.0418, 0.5971], ["O", 0.4841, 0.1053, 0.2777], ["O", 0.5329, 0.3554, 0.2562], ["Ta", 0.1025, 0.5951, 0.486], ["O", 0.935, 0.6484, 0.4941], ["O", 0.1242, 0.829, 0.1627], ["O", 0.7451, 0.2877, 0.1437], ["O", 0.4615, 0.3385, 0.8177], ["O", 0.9133, 0.0898, 0.1163], ["O", 0.198, 0.5869, 0.1683], ["O", 0.0119, 0.9369, 0.3453], ["Mg", 0.859, 0.2213, 0.0237], ["Mg", 0.4197, 0.2479, 0.3643], ["Mg", 0.29, 0.4861, 0.6582], ["Mg", 0.6606, 0.7684, 0.9045], ["O", 0.3499, 0.7646, 0.0913], ["O", 0.2866, 0.3265, 0.2738], ["O", 0.5285, 0.253, 0.046], ["O", 0.2924, 0.8771, 0.3513], ["O", 0.6626, 0.5402, 0.192], ["O", 0.0008, 0.3298, 0.2003], ["O", 0.3307, 0.5926, 0.8256], ["Mg", 0.1595, 0.7099, 0.7817], ["Mg", 0.2612, 0.4917, 0.3132], ["O", 0.4844, 0.7209, 0.6093], ["O", 0.541, 0.9704, 0.5059], ["Mg", 0.3799, 0.3281, 0.1222], ["Mg", 0.0032, 0.1593, 0.6036], ["Mg", 0.2484, 0.5715, 0.9853], ["Mg", 0.7723, 0.7124, 0.4663], ["Ta", 0.023, 0.4026, 0.8033], ["Ta", 0.6192, 0.5905, 0.6377], ["O", 0.2711, 0.8514, 0.8029], ["O", 0.6019, 0.744, 0.0653]]}, "structure_after_r2scan": {"lattice_angstrom": [[10.814, 0.105, -0.204], [0.105, 11.359, -0.044], [-0.204, -0.044, 11.428]], "sites_fractional": [["Mg", 0.8735, 0.2348, 0.2712], ["Mg", 0.5007, 0.884, 0.0931], ["Mg", 0.05, 0.9871, 0.182], ["Mg", 0.8235, 0.327, 0.551], ["Mg", 0.2413, 0.8365, 0.9692], ["O", 0.142, 0.7071, 0.3681], ["O", 0.6367, 0.9902, 0.1126], ["O", 0.7105, 0.9894, 0.6813], ["Mg", 0.1523, 0.0011, 0.4312], ["Ta", 0.2474, 0.7441, 0.2287], ["O", 0.8409, 0.1372, 0.5421], ["O", 0.0115, 0.1426, 0.3708], ["Mg", 0.9451, 0.4574, 0.2873], ["O", 0.4535, 0.1199, 0.6896], ["O", 0.8184, 0.829, 0.2032], ["O", 0.183, 0.4049, 0.7815], ["O", 0.6231, 0.6077, 0.4523], ["O", 0.6202, 0.6136, 0.8087], ["O", 0.7702, 0.896, 0.4361], ["Mg", 0.9629, 0.7853, 0.9072], ["O", 0.8101, 0.893, 0.9108], ["Mg", 0.6157, 0.1459, 0.1691], ["Mg", 0.1183, 0.9592, 0.7571], ["Mg", 0.2916, 0.1328, 0.5991], ["Ta", 0.8727, 0.031, 0.4153], ["Ta", 0.803, 0.0262, 0.8127], ["Mg", 0.1462, 0.2272, 0.2839], ["O", 0.3863, 0.6374, 0.2931], ["O", 0.7367, 0.4664, 0.6113], ["Mg", 0.0234, 0.6158, 0.07], ["O", 0.2473, 0.1083, 0.826], ["Mg", 0.0865, 0.3392, 0.0511], ["Mg", 0.4058, 0.9924, 0.8093], ["O", 0.0895, 0.4597, 0.3948], ["O", 0.1869, 0.0983, 0.1613], ["O", 0.3007, 0.1077, 0.4246], ["O", 0.8202, 0.3721, 0.3795], ["Mg", 0.42, 0.7419, 0.7661], ["O", 0.2442, 0.2625, 0.0014], ["Mg", 0.4904, 0.5045, 0.8821], ["O", 0.6698, 0.4237, 0.952], ["Mg", 0.9713, 0.7649, 0.2857], ["O", 0.5127, 0.8693, 0.2777], ["Mg", 0.9263, 0.6775, 0.6656], ["Mg", 0.4357, 0.6479, 0.4575], ["O", 0.9597, 0.0645, 0.7746], ["O", 0.1161, 0.9687, 0.9617], ["O", 0.7412, 0.7246, 0.6364], ["O", 0.3731, 0.9881, 0.9986], ["Mg", 0.2914, 0.2753, 0.8256], ["Mg", 0.684, 0.9189, 0.2716], ["O", 0.7617, 0.0929, 0.3045], ["O", 0.9679, 0.3198, 0.6683], ["O", 0.9255, 0.608, 0.2131], ["O", 0.6521, 0.2486, 0.7102], ["O", 0.0122, 0.8072, 0.7472], ["Mg", 0.7755, 0.5436, 0.887], ["Ta", 0.2313, 0.0852, 0.9994], ["O", 0.4857, 0.4777, 0.6381], ["O", 0.0831, 0.4835, 0.9702], ["O", 0.9123, 0.5397, 0.7801], ["O", 0.9656, 0.2946, 0.9195], ["O", 0.539, 0.8654, 0.8069], ["O", 0.1267, 0.7078, 0.9465], ["O", 0.1187, 0.5994, 0.65], ["Ta", 0.4922, 0.3039, 0.6529], ["Ta", 0.4277, 0.9847, 0.3686], ["O", 0.7389, 0.14, 0.9128], ["Mg", 0.8012, 0.9486, 0.0785], ["Mg", 0.4927, 0.6372, 0.1477], ["Mg", 0.6103, 0.2621, 0.8843], ["O", 0.2867, 0.5549, 0.4926], ["O", 0.313, 0.3024, 0.628], ["O", 0.85, 0.6698, 0.9787], ["Ta", 0.6203, 0.3944, 0.1133], ["O", 0.4388, 0.4893, 0.0541], ["O", 0.539, 0.2536, 0.5], ["Mg", 0.6641, 0.463, 0.359], ["Mg", 0.7682, 0.677, 0.1329], ["Mg", 0.5997, 0.8584, 0.6389], ["Mg", 0.6165, 0.1065, 0.5888], ["O", 0.1354, 0.0432, 0.5993], ["O", 0.4876, 0.1085, 0.2804], ["O", 0.5458, 0.3594, 0.2639], ["Ta", 0.1059, 0.5959, 0.482], ["O", 0.9364, 0.6619, 0.4862], ["O", 0.0997, 0.8177, 0.1633], ["O", 0.7522, 0.2823, 0.1396], ["O", 0.4566, 0.3415, 0.8255], ["O", 0.9157, 0.072, 0.1088], ["O", 0.1948, 0.5908, 0.163], ["O", 0.0051, 0.925, 0.3593], ["Mg", 0.8642, 0.2076, 0.0237], ["Mg", 0.4319, 0.2554, 0.3567], ["Mg", 0.2873, 0.4898, 0.6654], ["Mg", 0.662, 0.7721, 0.9033], ["O", 0.3499, 0.7713, 0.0971], ["O", 0.2912, 0.3307, 0.2651], ["O", 0.5248, 0.2564, 0.0531], ["O", 0.2792, 0.8884, 0.3401], ["O", 0.6619, 0.5419, 0.1912], ["O", 0.0089, 0.3188, 0.1954], ["O", 0.3361, 0.6011, 0.8245], ["Mg", 0.1664, 0.7077, 0.7781], ["Mg", 0.2606, 0.4946, 0.3079], ["O", 0.4872, 0.7177, 0.6089], ["O", 0.5219, 0.9683, 0.5077], ["Mg", 0.3701, 0.3306, 0.1116], ["Mg", 0.001, 0.1545, 0.6363], ["Mg", 0.2451, 0.5688, 0.98], ["Mg", 0.7668, 0.7258, 0.4645], ["Ta", 0.0158, 0.407, 0.8085], ["Ta", 0.6287, 0.588, 0.6345], ["O", 0.2761, 0.852, 0.7927], ["O", 0.5996, 0.7375, 0.0555]]}, "run_times": ["r²SCAN and HSE06 on the channel's crystal in our DFT code (4 atoms): 11 s on 16 vCPUs (Intel Xeon).", "melt, quench and vibrations of the glass with PET-MAD, 6 runs (115 atoms): 1,229 to 3,295 s each on 4 vCPUs (AMD EPYC, Intel Xeon).", "r²SCAN relaxation of the glass in our DFT code, 6 runs (115 atoms): 214 to 335 s each on 16 vCPUs (AMD EPYC, Intel Xeon).", "levels of the glass in our DFT code, once with HSE06 and twice with dielectric-dependent PBE0, 6 runs (115 atoms): 270 to 458 s each on 16 vCPUs (AMD EPYC, Intel Xeon).", "melt and quench of the insulator on the channel with PET-MAD, 10 runs (292 atoms): 1,232 to 1,845 s each on 16 vCPUs (AMD EPYC, Intel Xeon).", "r²SCAN relaxation of the stack in our DFT code, 10 runs (382 atoms): 300 to 1,001 s each on 16 vCPUs (AMD EPYC, Intel Xeon)."]}